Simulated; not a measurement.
{"material": "amorphous SiO₂/largely crystalline HfO₂ with an oxide layer of 75% Sr and 25% Lu", "family": "dipole layers between amorphous silica and largely crystalline hafnia", "design": {"dopant": "Sr", "codopant": "Lu", "share": 25}, "added_cations_1e14_per_cm2": {"Lu": 1.81, "Sr": 5.44}, "method": "Learned potentials made this structure. NEP89 quenched the two films, and PET-MAD relaxed them, and then, with every mass set to 25 u, melted the middle of the stack at 5000 K, held it at 3200 K for 4.5 ps, cooled it to 1400 K in 9 ps and then to 100 K, and relaxed it. r²SCAN at 500 eV (PAW, Γ point, dipole correction) then relaxed it for up to 12 steps, towards 0.12 eV/Å. Atoms tagged 0 stayed where the potentials put them, and those tagged 2 moved as one body. The undoped stacks' and crystalline oxides' values were calculated beforehand in the DFT code, with the same PAW files. A threshold shift is the vacuum step of a blank, which is the same stack with a layer of HfO₂, less this stack's.", "check_against_measurements": "This method missed its check: for six elements, differences between mean shifts were 0.32 V off, where 0.25 was allowed and predicting no change gives 0.44. That supports a large change's direction, and not its size. The other quantities are unchecked. No measured shift was compared for Lu. Measured with Sr alone, in other stacks: the most negative of five caps of unknown dose (Kirsch et al., Applied Physics Letters, 2008), whose shifts were 0.25 to 0.6 V in size (Sivasubramani et al., VLSI Symposium 2007).", "limits": "There is no silicon channel, gate metal or fixed charge, and the layer was put at the interface by hand. The potentials have no explicit long-range electrostatics. PET-MAD's energies favour large dipoles more than r²SCAN's do, so it probably exaggerates differences between layers. The slab's free faces can set its gap. The melt's height is fixed by an assumed volume for each oxide, which the added thickness mostly repeats.", "note": "This is one small glass. Its step scatters from glass to glass by 0.6 to 1.2 V, depending on the layer, so only the mean of many is a prediction. A state's shares are as the DFT code divides it among the atoms, and another division would give other shares.", "zero_of_the_shifts": "The blank only adds HfO₂ to HfO₂, which should shift nothing, yet its vacuum step lies 0.26 ± 0.05 V from that of the stack with no layer, for an unknown cause. So the zero of these shifts is unsure by about that much, and those from the blank were mostly more negative than the measured ones.", "threshold_shift_of_all_cells_V": {"mean": -1.041, "standard_error": 0.085, "cells": 128, "mean_from_the_stack_with_no_layer": -0.776}, "r2SCAN": {"vacuum_step_hafnia_less_silica_eV": -0.551, "slab_gap_eV": 3.77, "highest_filled_state_shares": {"Si": 0.0, "O": 0.95, "Hf": 0.03, "Sr": 0.0, "Lu": 0.01}, "lowest_empty_state_shares": {"Si": 0.03, "O": 0.53, "Hf": 0.06, "Sr": 0.31, "Lu": 0.07}, "threshold_shift_V": -1.228, "largest_force_left_eV_per_angstrom": 0.078, "dopants": {"Lu": {"effective_coordination_number": 4.71, "oxygen_bond_angstrom": 2.142, "share_of_its_oxygens_on_Si": 0.1, "share_of_its_oxygens_on_Hf": 0.9}, "Sr": {"effective_coordination_number": 5.05, "oxygen_bond_angstrom": 2.506, "share_of_its_oxygens_on_Si": 0.32, "share_of_its_oxygens_on_Hf": 0.79}}, "Si_O_Si_bridges": 45, "oxygens_on_one_Si": 6, "O_O_bonds": 0}, "structure_from_the_learned_potentials": {"cell_angstrom": [10.5, 10.5, 29.0], "elements": "Si O O Si O O O O O O O O O O Si O O O O Si O Si O Si O O O Si O O Si O Si Si O O O O O Si O O Si Si Si Si Si O O O O O O Si Si O O O Si Si Si Si O O O O O O Si Si O O O O O Hf O O Hf Hf O O O Hf Hf O Hf O Hf O O Hf O O O O O O O O O O Hf Hf O Hf O Hf Hf Hf O O Hf O O O O O O O O Hf O O O O O O Hf O O Hf O Hf Hf O Hf O Hf Hf Hf O O O Sr Lu O O O O O O O Sr O Sr O Sr Sr Sr Lu", "tags": "01100000110010110111111101010010011001101110101111100110110000110000011012222112121222122211122222122121112111112111221112112121122211112221212211111111111111111", "positions_angstrom": [[5.218, 5.362, 7.905], [2.161, 6.456, 10.979], [8.212, 3.701, 9.244], [4.324, 3.213, 6.016], [1.137, 1.319, 5.832], [6.629, 0.207, 6.034], [0.399, 10.289, 7.986], [4.559, 6.758, 7.346], [2.741, 4.35, 9.729], [9.964, 3.038, 12.016], [2.836, 3.386, 5.374], [2.194, 7.564, 6.562], [1.099, 8.538, 9.762], [7.838, 1.337, 8.152], [1.543, 3.436, 9.201], [8.767, 6.211, 9.921], [4.456, 1.588, 6.145], [9.048, 8.877, 9.707], [5.646, 6.672, 11.69], [0.144, 1.865, 11.118], [5.478, 5.345, 9.489], [4.508, 9.716, 9.319], [3.786, 10.379, 10.62], [6.732, 2.702, 12.192], [0.028, 6.51, 5.414], [0.428, 0.616, 12.067], [10.154, 7.907, 7.567], [1.312, 7.786, 11.171], [5.563, 3.87, 5.14], [4.366, 4.037, 7.439], [9.49, 3.069, 13.582], [4.326, 9.26, 6.194], [7.028, 4.199, 5.842], [9.271, 4.912, 9.02], [10.262, 7.518, 11.674], [3.38, 8.829, 8.558], [7.637, 2.713, 6.05], [5.688, 8.738, 9.919], [5.482, 2.052, 12.874], [1.472, 2.885, 6.111], [4.141, 4.689, 11.758], [7.636, 8.194, 11.646], [5.991, 8.185, 11.407], [0.607, 7.782, 6.244], [2.576, 4.93, 11.267], [0.201, 0.11, 6.365], [8.921, 7.614, 10.749], [6.673, 4.247, 11.676], [10.185, 1.821, 14.394], [7.91, 2.529, 13.353], [3.019, 0.209, 13.25], [1.792, 2.91, 7.702], [9.182, 0.542, 6.053], [5.512, 5.195, 11.093], [8.148, 2.103, 9.533], [9.522, 5.233, 7.463], [7.16, 1.835, 10.823], [1.464, 2.196, 10.25], [10.381, 8.952, 8.799], [7.81, 1.194, 6.55], [5.103, 0.162, 6.586], [3.623, 8.076, 7.133], [0.209, 4.334, 9.469], [9.537, 1.446, 10.009], [5.194, 0.178, 8.194], [0.514, 9.245, 5.53], [6.644, 5.122, 7.137], [0.252, 3.848, 5.638], [9.777, 5.136, 5.876], [3.546, 9.725, 12.112], [1.764, 4.19, 12.372], [8.309, 4.967, 5.154], [3.411, 7.851, 16.196], [5.451, 8.49, 22.035], [5.452, 5.772, 21.851], [1.954, 7.026, 23.432], [1.953, 5.772, 21.851], [5.07, 9.072, 12.441], [8.921, 5.444, 19.62], [5.449, 1.77, 23.424], [3.732, 1.961, 19.117], [3.699, 0.478, 23.789], [3.673, 7.224, 20.352], [7.2, 9.608, 22.321], [0.201, 4.363, 22.338], [1.948, 3.246, 22.042], [1.817, 6.836, 19.967], [7.197, 2.918, 23.858], [8.948, 1.771, 23.427], [8.95, 3.249, 22.046], [5.307, 0.306, 17.277], [5.511, 0.033, 19.332], [7.315, 9.828, 20.202], [7.2, 8.172, 23.854], [1.944, 0.522, 21.837], [8.955, 5.777, 21.857], [8.947, 0.524, 21.838], [1.953, 8.493, 22.034], [2.004, 3.209, 17.327], [0.198, 2.917, 23.86], [5.449, 0.52, 21.837], [5.104, 3.334, 17.14], [3.7, 4.36, 22.331], [0.983, 0.278, 13.996], [1.824, 8.516, 18.81], [5.397, 3.509, 19.181], [3.702, 8.174, 23.853], [1.974, 3.507, 19.34], [8.926, 8.678, 19.578], [1.792, 8.673, 16.85], [7.651, 7.068, 19.753], [9.36, 1.913, 17.286], [5.451, 7.024, 23.433], [3.7, 4.184, 20.245], [3.75, 9.966, 20.234], [0.147, 4.247, 20.201], [7.197, 0.476, 23.794], [3.704, 5.729, 23.806], [7.265, 4.264, 20.171], [0.886, 1.733, 19.156], [9.502, 4.4, 14.428], [3.702, 9.609, 22.317], [6.54, 1.827, 19.132], [2.165, 1.599, 15.266], [7.202, 5.729, 23.811], [10.239, 7.066, 19.778], [8.952, 8.495, 22.043], [0.09, 9.793, 20.236], [0.708, 1.612, 16.904], [5.451, 3.245, 22.039], [0.209, 5.73, 23.814], [1.947, 1.77, 23.425], [10.039, 9.373, 13.89], [1.93, 0.014, 19.624], [5.54, 6.977, 19.843], [5.345, 5.542, 18.553], [0.202, 9.611, 22.319], [0.196, 0.476, 23.794], [8.954, 7.028, 23.439], [9.161, 9.003, 15.735], [7.2, 4.363, 22.336], [8.927, 9.274, 17.756], [3.698, 2.918, 23.854], [0.206, 8.174, 23.853], [8.914, 1.886, 19.756], [9.445, 5.843, 15.945], [2.296, 8.663, 12.112], [8.962, 5.025, 17.749], [7.621, 10.156, 15.197], [0.321, 7.472, 16.222], [5.565, 8.57, 18.676], [8.06, 7.349, 15.627], [1.993, 5.475, 18.609], [5.823, 8.646, 16.281], [0.53, 10.17, 15.997], [7.206, 1.786, 16.381], [2.251, 0.18, 17.614], [3.282, 2.635, 13.211], [3.608, 5.461, 16.901], [8.218, 10.47, 12.862], [3.738, 1.691, 16.968]]}, "structure_after_r2SCAN": {"cell_angstrom": [10.5, 10.5, 29.0], "elements": "Si O O Si O O O O O O O O O O Si O O O O Si O Si O Si O O O Si O O Si O Si Si O O O O O Si O O Si Si Si Si Si O O O O O O Si Si O O O Si Si Si Si O O O O O O Si Si O O O O O Hf O O Hf Hf O O O Hf Hf O Hf O Hf O O Hf O O O O O O O O O O Hf Hf O Hf O Hf Hf Hf O O Hf O O O O O O O O Hf O O O O O O Hf O O Hf O Hf Hf O Hf O Hf Hf Hf O O O Sr Lu O O O O O O O Sr O Sr O Sr Sr Sr Lu", "tags": "01100000110010110111111101010010011001101110101111100110110000110000011012222112121222122211122222122121112111112111221112112121122211112221212211111111111111111", "positions_angstrom": [[5.218, 5.362, 7.905], [2.143, 6.42, 11.024], [8.273, 3.686, 9.243], [4.324, 3.213, 6.016], [1.137, 1.319, 5.832], [6.629, 0.207, 6.034], [0.399, 10.289, 7.986], [4.559, 6.758, 7.346], [2.784, 4.342, 9.752], [10.017, 2.986, 11.934], [2.836, 3.386, 5.374], [2.194, 7.564, 6.562], [1.104, 8.495, 9.738], [7.838, 1.337, 8.152], [1.584, 3.438, 9.207], [8.804, 6.211, 9.92], [4.456, 1.588, 6.145], [9.054, 8.882, 9.705], [5.739, 6.658, 11.688], [0.214, 1.792, 11.071], [5.48, 5.349, 9.485], [4.527, 9.702, 9.31], [3.836, 10.4, 10.596], [6.794, 2.67, 12.154], [0.028, 6.51, 5.414], [0.5, 0.546, 12.016], [10.154, 7.907, 7.567], [1.336, 7.782, 11.167], [5.563, 3.87, 5.14], [4.366, 4.037, 7.439], [9.562, 3.032, 13.504], [4.326, 9.26, 6.194], [7.028, 4.199, 5.842], [9.314, 4.909, 9.028], [10.285, 7.538, 11.674], [3.38, 8.829, 8.558], [7.637, 2.713, 6.05], [5.699, 8.706, 9.897], [5.54, 2.01, 12.811], [1.472, 2.885, 6.111], [4.18, 4.723, 11.786], [7.673, 8.21, 11.642], [6.031, 8.183, 11.393], [0.607, 7.782, 6.244], [2.608, 4.904, 11.296], [0.201, 0.11, 6.365], [8.949, 7.618, 10.748], [6.705, 4.217, 11.635], [10.216, 1.744, 14.269], [7.967, 2.542, 13.314], [3.091, 0.237, 13.203], [1.792, 2.91, 7.702], [9.182, 0.542, 6.053], [5.55, 5.189, 11.089], [8.217, 2.085, 9.522], [9.522, 5.233, 7.463], [7.248, 1.8, 10.809], [1.526, 2.173, 10.214], [10.381, 8.952, 8.799], [7.81, 1.194, 6.55], [5.103, 0.162, 6.586], [3.623, 8.076, 7.133], [0.267, 4.363, 9.461], [9.618, 1.414, 9.934], [5.194, 0.178, 8.194], [0.514, 9.245, 5.53], [6.644, 5.122, 7.137], [0.252, 3.848, 5.638], [9.777, 5.136, 5.876], [3.6, 9.738, 12.077], [1.831, 4.124, 12.401], [8.309, 4.967, 5.154], [3.671, 7.75, 16.179], [5.764, 8.4, 22.037], [5.766, 5.682, 21.853], [2.268, 6.936, 23.435], [2.267, 5.682, 21.853], [5.1, 9.058, 12.417], [9.229, 5.366, 19.625], [5.762, 1.68, 23.426], [4.123, 1.883, 19.101], [4.013, 0.388, 23.791], [3.979, 7.157, 20.382], [7.514, 9.518, 22.323], [0.515, 4.273, 22.341], [2.262, 3.156, 22.044], [2.131, 6.749, 19.969], [7.511, 2.828, 23.86], [9.261, 1.681, 23.429], [9.264, 3.159, 22.048], [5.614, 0.212, 17.276], [5.827, -0.05, 19.331], [7.629, 9.758, 20.205], [7.513, 8.082, 23.857], [2.258, 0.432, 21.84], [9.268, 5.687, 21.859], [9.261, 0.434, 21.84], [2.266, 8.403, 22.037], [2.348, 3.122, 17.375], [0.512, 2.827, 23.862], [5.763, 0.43, 21.839], [5.429, 3.238, 17.104], [4.014, 4.27, 22.333], [1.094, 0.281, 13.987], [2.123, 8.402, 18.78], [5.727, 3.423, 19.157], [4.016, 8.084, 23.856], [2.304, 3.432, 19.38], [9.228, 8.583, 19.6], [2.066, 8.595, 16.821], [7.952, 6.983, 19.777], [9.694, 1.85, 17.328], [5.765, 6.934, 23.436], [4.034, 4.09, 20.252], [4.064, 9.885, 20.232], [0.458, 4.156, 20.193], [7.511, 0.386, 23.796], [4.018, 5.639, 23.808], [7.578, 4.175, 20.168], [1.248, 1.629, 19.196], [9.64, 4.36, 14.348], [4.015, 9.519, 22.319], [6.883, 1.745, 19.084], [2.297, 1.591, 15.274], [7.515, 5.639, 23.813], [10.548, 6.978, 19.79], [9.265, 8.405, 22.045], [0.397, 9.693, 20.239], [1.039, 1.517, 16.998], [5.765, 3.155, 22.042], [0.522, 5.64, 23.816], [2.261, 1.68, 23.428], [10.23, 9.32, 13.896], [2.239, -0.128, 19.631], [5.838, 6.874, 19.858], [5.635, 5.461, 18.537], [0.516, 9.521, 22.321], [0.51, 0.386, 23.796], [9.267, 6.938, 23.441], [9.412, 8.937, 15.756], [7.514, 4.273, 22.338], [9.231, 9.19, 17.779], [4.012, 2.828, 23.857], [0.519, 8.084, 23.855], [9.234, 1.8, 19.786], [9.696, 5.777, 15.92], [2.363, 8.666, 12.055], [9.242, 4.975, 17.745], [7.866, 10.086, 15.228], [0.584, 7.401, 16.192], [5.872, 8.482, 18.703], [8.306, 7.282, 15.636], [2.342, 5.382, 18.628], [6.096, 8.541, 16.311], [0.782, 10.112, 15.992], [7.525, 1.706, 16.457], [2.57, 0.075, 17.614], [3.405, 2.665, 13.328], [3.914, 5.345, 16.86], [8.399, 10.45, 12.91], [4.056, 1.603, 16.973]]}, "run_times": ["melt and quench of 2 cells with the learned potential PET-MAD, 64 runs (161 atoms): 2,335 to 5,266 s each on 4 vCPUs (AMD EPYC, Intel Xeon).", "r²SCAN relaxation, 128 runs (161 atoms): 110 to 1,275 s each on 16 vCPUs (AMD EPYC, Intel Xeon).", "HSE06 single point, 4 runs (161 atoms): 382 to 676 s each on 16 vCPUs (AMD EPYC)."]}